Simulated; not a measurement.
{"formula": "Zr2NbGa2", "space_group": "P4/mbm", "property": "Bader charges", "method": {"name": "r²SCAN, with Bader's analysis of the density", "program": "our DFT code", "known_error": "In our tests on over 100 crystals, our DFT code's and VASP's mean charges of an element differed by 0.01 e in the median, and by about 0.3 e at most, in perchlorates, where our DFT code's match a calculation with all the electrons."}, "notes": ["A Bader charge is not an oxidation state: in a salt it's usually smaller, and in an alloy it also counts how the atoms share the space.", "Our own script averages the atoms' charges, and gives any maximum of the density on a bond between two like atoms of a non-metal or metalloid to those atoms.", "Electrons between the atoms, as in an electride, count as an atom's unless the density has a maximum there.", "The remaining notes are on the crystal's structure and ground state.", "r²SCAN can give a metal moments that are too large, or that the real one lacks, and can choose the wrong order."], "values": {"mean_charges_e": {"Zr": 1.32, "Nb": 0.14, "Ga": -1.39}, "mean_basin_volumes_Å3": {"Zr": 15.7, "Nb": 21.6, "Ga": 20.8}}, "structure": {"cell": {"a": 7.15, "c": 3.702}, "sites": [["Zr", "4g", 0.1774, 0.6774, 0], ["Nb", "2b", 0, 0, 0.5], ["Ga", "4h", 0.3753, 0.8753, 0.5]], "relaxed_in": "r²SCAN", "starting_structure": "a calculated one from the Alexandria database"}, "ground_state": {"method": "r²SCAN", "program": "our DFT code", "energy_above_hull_meV_per_atom": 50, "magnetic_order": "antiferromagnetic"}, "repeats": [{"of": "Bader's analysis", "report": ["The program critic2 divided VASP's r²SCAN density of our DFT code's structure among the atoms by Bader's method.", "Bader charges, in e, as each element's mean: Zr +1.31, Nb +0.14 and Ga −1.37."]}], "run_times": {"this_property": ["Our DFT code, r²SCAN single point with Bader charges (20 atoms, 250 k-points, spin-polarised): 59 s on 16 vCPUs (AMD EPYC)."]}}